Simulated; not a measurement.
{"defect": "a vacancy of O", "place": "0.4 Å into the Ge from interface 2, Ge(001) under SiO₂", "stack": "SiO₂ on Ge(001)", "series": ["the O vacancy in a stack of SiO₂ on Ge(001), by its depth at interface 2, Ge(001) under SiO₂"], "model": "The clean cell has 201 atoms and is 11.4 × 11.4 Å in the plane. It repeats 17 Å of Ge and 12 Å of amorphous SiO₂, with no vacuum. In the plane the Ge has r²SCAN's lattice constant (a = 5.677 Å). The film is one small, fully bonded network of about 2.2 g/cm³, which stands in for the glass. The channel's atoms with one, two and three bonds to O number 2, 5 and 0 at interface 1, and 2, 6 and 0 at interface 2. The cell is one of 48 networks that were annealed by switching bonds under a model of springs, with four H atoms on chosen sorts of site. The learned potential PET-MAD relaxed the lowest, and r²SCAN chose among eight for a low energy, a clean gap, a small field in the channel and a usual density. The cell was aged until 47 anneals and pushes with PET-MAD proposed nothing that r²SCAN put 0.01 eV lower. r²SCAN then relaxed its atoms and its period. A real interface has many local structures, and this is only one.", "method": "Plane-wave PAW DFT in our DFT code, with waves that fade out about a cutoff of 510 eV and end at 561, the one k-point (¼, ¼, ¼) and 0.01 eV of Gaussian smearing. The meta-GGA r²SCAN and the screened hybrid HSE06 each relaxed all the atoms, at a fixed lattice. The learned potential PET-MAD, which knows no charge, relaxed 46 starts near this site and proposed 14 forms. Rough neutral single points, and then the relaxed states' orbitals, suggested which charges could be stable with the Fermi level between about -1.6 and 2.5 eV on HSE06's scale below. No charge past ±4 was tried, nor past ±2 in a cell that differs from the clean one only by an O atom or an added H. r²SCAN relaxed the likeliest forms, and some that were built by rule, with the charge +2, 0, −1 or −2. In each charge that it held, it also relaxed any new form among the lowest two that another learned potential found from those forms and 32 or more distortions. That search had two rounds, whose starts and forms are counted together, repeats included. The second had more and other distortions, and handed up to twice as many forms to r²SCAN. HSE06 relaxed the lowest of them and further starts, with the charge 0, −1 or −2. Each charge's lowest state was then solved again, in every functional, with a free spin and a search for lower electronic states. A charge counts only if it stays at the defect. Its periodic images are removed by this study's own solution of Komsa and Pasquarello's model, with a Gaussian charge and a fitted dipole between layers of calculated permittivity, lined up at the far atoms. As a check, HSE06 relaxed each state again in a cell of twice the area, without that search. A layer's band edges are calculated apart, in the same functional on a k-mesh, and lined up by the potential at its inner atoms. They are the bulk material's, and lack a thin layer's confinement, though a monolayer's are those of the lone sheet. A crystal's have r²SCAN's shift from spin–orbit coupling, which nothing else has, and a glass's lie in the tails of its bands. No energy has vibrations or temperature.", "known_errors": "Against 10 measured levels of dangling bonds at Si and SiC under SiO₂, HSE06 was 0.58 eV off on average (28% of the gap). That failed our check, as it did no better between like cases than predicting no change. On Si its +1/0 levels were on average 0.31 eV too low (28%), and its 0/−1 levels 0.13 eV too high (12%). On SiC those of a C adatom over a second-layer C, which may not be the measured centre, were 2.01 eV too high (62%). Against 46 measured levels of main-group defects in bulk crystals, placed in the middle of such stacks' channels, HSE06 gave a value for 43, and was 0.13 eV off on average (7% of the gap). That missed our marks, but beat predicting no change between like cases. Against 24 measured levels of transition metals placed likewise, HSE06 was 0.18 eV off on average (13% of the gap). That passed our check. Against 9 measured levels in insulators, which are less surely assigned, HSE06 gave a value for 7, and was 0.54 eV off on average (8% of the insulator's calculated gap), mostly too low. That missed our marks, but beat predicting no change between like cases. Against 36 measured valence offsets at insulators, HSE06 was 0.73 eV off on average (36% of their size), mostly too low. That missed our marks, but beat predicting no change between like cases. HSE06's isotropic hyperfine couplings were a median of 22% from 9 measured ones. That missed our marks, but beat predicting no change between like cases. A 4×4 k-mesh moved r²SCAN's formation energies of seven defects by up to 0.03 eV (about 1%) in a stack on Si that is 12 Å wide, and a Si vacancy's by 0.18 eV (about 5%) in one of 11 Å. The search for forms had one round unless the method says two, and it can miss a lower one, above all in a glass. After one round, a harder search put some charge over 0.1 eV lower in r²SCAN in 18 of 70 random defects, by 0.55 eV on average (19% of those formation energies) and up to 1.3. After two, a third round did so in 8 of 50 others, by 0.47 eV on average (23% of those formation energies) and up to 1.0. A state with fewer than two unpaired electrons had our DFT code's light search for lower electronic states, and its standard one lowered none of 180 such states. In 139 defects, VASP's r²SCAN levels on the same structures differed by 0.02 eV on average (0.8% of the first layer's HSE06 gap).", "notes": ["At a level outside the gap of Ge, one of the two charges would in time give its carrier to those bands. It stays at the defect here, since this thin cell's gap is wider or its own atoms hold it."], "conventions": "Edges, levels and orbitals count from each functional's own valence edge of Ge, where that layer comes nearest to the defect. A formation energy has the Fermi level there, and exchanges atoms with O₂ molecules. Atoms keep their numbers in the clean stack. The near atoms' places count from the defect's centre, with z across the layers. Each is at its periodic image nearest that, so a bond may cross the cell's edge. An IAO charge is an atom's charge in our DFT code's intrinsic atomic orbitals. A distortion includes any shift of whole layers against each other, which so small a cell can exaggerate.", "the_site_in_the_clean_stack_in_HSE06": {"atoms": [{"atom": "O184", "bonds_angstrom": ["Ge 1.760", "Ge 1.766"], "bond_angles_degrees": [135.5], "iao_charge": -0.8}], "distances_between_its_neighbours_angstrom": [3.26]}, "band_edges_eV": {"HSE06": {"Ge": {"valence": 0.0, "conduction": 0.67}, "amorphous SiO₂": {"valence": -3.76, "conduction": 3.71}}, "HISS": {"Ge": {"valence": 0.0, "conduction": 0.93}, "amorphous SiO₂": {"valence": -4.27, "conduction": 4.27}}, "TASK": {"Ge": {"valence": 0.0, "conduction": 0.73}, "amorphous SiO₂": {"valence": -3.4, "conduction": 5.09}}, "r²SCAN": {"Ge": {"valence": 0.0, "conduction": 0.26}, "amorphous SiO₂": {"valence": -3.09, "conduction": 3.28}}, "G₀W₀ from HSE06, in the bulk crystal, on HSE06's scale, with no like correction to the defect's levels": {"known_error": "G₀W₀'s edges aren't shown to be better than the hybrids'.", "Ge": {"valence": -0.51, "conduction": 0.27}}}, "lowest held charges as the Fermi level rises through the gap of Ge": {"HSE06": ["0"], "HISS": ["0"], "TASK": ["0"], "r²SCAN": ["0"]}, "charge_transition_levels": [{"charges": "0/−1", "eV": {"HSE06": 1.83, "HISS": 2.15, "TASK": 1.74, "r²SCAN": 1.47}, "against Ge": {"over the conduction edge": ["HSE06", "HISS", "TASK", "r²SCAN"]}, "in_HSE06": {"both_charges_can_be_the_lowest": false, "mass_weighted_distortion_angstrom_root_u": 12.7, "note": "The two charges differ in their bonds, so the distortion and any relaxation energy include that rebonding, which may have a barrier.", "from the edges of Ge, eV": {"over_valence": 1.83, "under_conduction": -1.17}, "from the edges of amorphous SiO₂, eV": {"over_valence": 5.6, "under_conduction": 1.88}, "at the fixed atoms of charge −1": {"vertical_level_eV": -0.08, "relaxation_energy_eV": 1.91}, "eV in a cell of twice the area": 1.87}}, {"charges": "0/−2", "eV": {"HSE06": 1.15, "HISS": 1.46, "TASK": 1.07, "r²SCAN": 0.85}, "against Ge": {"over the conduction edge": ["HSE06", "HISS", "TASK", "r²SCAN"]}, "in_HSE06": {"both_charges_can_be_the_lowest": true, "mass_weighted_distortion_angstrom_root_u": 16.3, "note": "The two charges differ in their bonds, so the distortion and any relaxation energy include that rebonding, which may have a barrier.", "from the edges of Ge, eV": {"over_valence": 1.15, "under_conduction": -0.48}, "from the edges of amorphous SiO₂, eV": {"over_valence": 4.91, "under_conduction": 2.56}, "eV in a cell of twice the area": 1.17}}, {"charges": "−1/−2", "eV": {"HSE06": 0.47, "HISS": 0.76, "r²SCAN": 0.22}, "against Ge": {"in the gap": ["HSE06", "HISS", "TASK", "r²SCAN"]}, "in_HSE06": {"both_charges_can_be_the_lowest": false, "mass_weighted_distortion_angstrom_root_u": 4.5, "from the edges of Ge, eV": {"over_valence": 0.47, "under_conduction": 0.2}, "from the edges of amorphous SiO₂, eV": {"over_valence": 4.23, "under_conduction": 3.24}, "at the fixed atoms of charge −1": {"vertical_level_eV": 0.86}, "at the fixed atoms of charge −2": {"vertical_level_eV": 0.14, "relaxation_energy_eV": 0.32}, "eV in a cell of twice the area": 0.47}}], "U = E(q+1) + E(q−1) − 2E(q), in eV, by q": {"−1": {"HSE06": -1.37, "HISS": -1.4, "TASK": -1.35, "r²SCAN": -1.25}}, "charge_states": [{"charge": "0", "formation_energy_eV": {"HSE06": 2.7, "HISS": 2.97, "r²SCAN": 2.86}, "in_HSE06": {"net_spin_moment_mu_B": 0, "atoms": [{"atom": "Ge4", "bonds_angstrom": {"O181": 1.793, "Ge15": 2.444, "Ge10": 2.465, "Ge5": 2.572}, "bond_angles_degrees": [100.7, 102.5, 108.5, 110.4, 113.3, 121.4], "iao_charge": 0.47, "iao_charge_in_the_clean_stack": 0.93}, {"atom": "Ge5", "bonds_angstrom": {"O148": 1.768, "Ge13": 2.442, "Ge14": 2.464, "Ge4": 2.572}, "bond_angles_degrees": [104.2, 106.4, 106.7, 109.4, 110.4, 119.6], "iao_charge": 0.5, "iao_charge_in_the_clean_stack": 0.93}], "distances_across_the_defect_angstrom": {"Ge4–Ge5": 2.57}, "new_bonds_angstrom": {"Ge4–Ge5": 2.57}, "largest_move_of_a_host_atom_angstrom": {"within 5 Å": 0.43, "beyond": 0.18}, "included_correction_for_periodic_images_eV": 0.0, "near_atoms_angstrom": {"Ge4": [-0.92, -0.9, 0.69], "Ge5": [0.81, 1.0, 0.7], "O148": [1.34, 1.7, -0.84], "O181": [-1.48, -1.65, -0.84], "O140": [1.91, -1.45, -2.31], "Ge14": [2.75, 0.05, 1.88], "Ge15": [0.02, -2.81, 1.89], "Ge10": [-2.74, 0.12, 2.0], "Ge13": [-0.17, 2.83, 1.98], "Si122": [1.23, 2.48, -2.23], "O178": [0.48, 1.51, -3.28], "Si124": [-2.96, -2.27, -1.07], "Ge23": [1.47, -1.45, 3.37], "Ge18": [-1.42, 1.45, 3.55], "Si100": [3.07, -2.26, -1.5], "O132": [-4.03, -1.19, -0.47], "Ge1": [-3.63, 2.03, 0.75]}}, "change of HSE06's formation energy in a cell of twice the area, eV": 0.0}, {"charge": "−1", "formation_energy_eV": {"HSE06": 4.53, "HISS": 5.13, "r²SCAN": 4.33}, "in_HSE06": {"net_spin_moment_mu_B": 1, "atoms": [{"atom": "Ge4", "bonds_angstrom": {"O181": 1.829, "Ge15": 2.507, "Ge10": 2.571}, "bond_angles_degrees": [93.9, 95.6, 106.4], "iao_charge": 0.33, "iao_charge_in_the_clean_stack": 0.93}, {"atom": "Ge5", "bonds_angstrom": {"O148": 1.776, "Ge13": 2.423, "Ge14": 2.451}, "bond_angles_degrees": [111.4, 114.5, 115.3], "iao_charge": 0.45, "iao_charge_in_the_clean_stack": 0.93}], "distances_across_the_defect_angstrom": {"Ge4–Ge5": 3.76}, "largest_move_of_a_host_atom_angstrom": {"within 5 Å": 0.98, "beyond": 0.22}, "hirshfeld_spins": {"Ge5": 0.43, "Ge14": 0.07, "Ge13": 0.07}, "hyperfine_couplings_MHz": [{"atom": "Ge5", "isotope": "Ge-73", "isotropic": -140.1, "principal_values": [-185.0, -117.9, -117.4]}, {"atom": "Ge4", "isotope": "Ge-73", "isotropic": -45.9, "principal_values": [-48.2, -45.2, -44.4]}, {"atom": "Ge14", "isotope": "Ge-73", "isotropic": -24.6, "principal_values": [-31.3, -21.8, -20.7]}, {"atom": "O148", "isotope": "O-17", "isotropic": -8.6, "principal_values": [-28.6, 1.3, 1.5]}], "localised_orbitals": [{"eV": -0.33, "spin": "down", "filling": 1.0, "share_on_the_near_atoms": 0.59, "largest_shares": {"Ge4": 0.25, "Ge15": 0.11, "Ge10": 0.08, "O181": 0.04}}, {"eV": -0.01, "spin": "up", "filling": 1.0, "share_on_the_near_atoms": 0.6, "largest_shares": {"Ge5": 0.21, "Ge4": 0.12, "Ge15": 0.05, "Ge14": 0.04}}, {"eV": 1.0, "spin": "down", "filling": 0.0, "share_on_the_near_atoms": 0.47, "largest_shares": {"Ge5": 0.22, "Ge14": 0.06, "Ge13": 0.05}}], "included_correction_for_periodic_images_eV": 0.0, "near_atoms_angstrom": {"Ge4": [-0.73, -0.86, 0.33], "O148": [1.32, 1.7, -0.9], "O181": [-1.53, -1.88, -0.95], "Ge5": [1.73, 1.95, 0.81], "Ge10": [-2.6, -0.02, 1.88], "Ge15": [-0.12, -2.78, 1.83], "O140": [1.93, -1.46, -2.31], "Ge14": [2.8, 0.05, 1.93], "Ge13": [-0.14, 2.91, 2.03], "Si122": [1.25, 2.51, -2.27], "O178": [0.51, 1.51, -3.31], "Ge23": [1.4, -1.47, 3.31], "Ge18": [-1.4, 1.39, 3.47], "Si124": [-3.03, -2.39, -1.14], "Si100": [3.05, -2.28, -1.44], "Ge1": [-3.6, 1.93, 0.79], "O132": [-4.05, -1.26, -0.51]}}, "change of HSE06's formation energy in a cell of twice the area, eV": 0.04, "higher_forms_without_the_electronic_search": {"r²SCAN": [{"eV_higher": 0.11, "net_spin_moment_mu_B": 1}]}}, {"charge": "−2", "formation_energy_eV": {"HSE06": 5.0, "HISS": 5.89, "r²SCAN": 4.55}, "in_HSE06": {"net_spin_moment_mu_B": 0, "atoms": [{"atom": "Ge4", "bonds_angstrom": {"O181": 1.837, "Ge15": 2.526, "Ge10": 2.598}, "bond_angles_degrees": [91.8, 95.2, 106.1], "iao_charge": 0.34, "iao_charge_in_the_clean_stack": 0.93}, {"atom": "Ge5", "bonds_angstrom": {"O148": 1.832, "Ge13": 2.475, "Ge14": 2.501}, "bond_angles_degrees": [100.2, 100.3, 105.4], "iao_charge": 0.26, "iao_charge_in_the_clean_stack": 0.93}], "distances_across_the_defect_angstrom": {"Ge4–Ge5": 4.16}, "largest_move_of_a_host_atom_angstrom": {"within 5 Å": 1.4, "beyond": 0.2}, "localised_orbitals": [{"eV": -0.2, "spin": "both", "filling": 1.0, "share_on_the_near_atoms": 0.62, "largest_shares": {"Ge4": 0.15, "Ge5": 0.1, "Ge10": 0.1, "Ge13": 0.07}}, {"eV": 0.25, "spin": "both", "filling": 1.0, "share_on_the_near_atoms": 0.53, "largest_shares": {"Ge5": 0.16, "Ge4": 0.09, "Ge13": 0.05, "Ge15": 0.05}}], "included_correction_for_periodic_images_eV": 0.05, "near_atoms_angstrom": {"Ge4": [-0.71, -0.86, 0.27], "O148": [1.3, 1.71, -0.88], "O181": [-1.55, -1.91, -0.97], "Ge5": [2.02, 2.26, 0.71], "Ge10": [-2.57, -0.03, 1.89], "Ge14": [2.71, 0.16, 1.88], "Ge15": [-0.11, -2.76, 1.82], "O140": [1.94, -1.47, -2.31], "Ge13": [-0.04, 2.81, 1.96], "Si122": [1.25, 2.5, -2.26], "O178": [0.52, 1.51, -3.32], "Ge23": [1.42, -1.44, 3.29], "Ge18": [-1.37, 1.41, 3.46], "Si124": [-3.05, -2.42, -1.13], "Si100": [3.06, -2.27, -1.41], "Ge1": [-3.58, 1.93, 0.81], "O132": [-4.06, -1.28, -0.5]}}, "change of HSE06's formation energy in a cell of twice the area, eV": 0.04, "higher_forms_without_the_electronic_search": {"r²SCAN": [{"eV_higher": 0.48, "net_spin_moment_mu_B": 0, "new_bonds_angstrom": {"Ge4–Ge5": 2.57}, "broken_bonds_angstrom": {"Ge4–Ge15": 3.54}}, {"eV_higher": 0.72, "net_spin_moment_mu_B": 0, "new_bonds_angstrom": {"Ge4–Ge7": 2.58, "Ge10–Ge15": 2.62}, "broken_bonds_angstrom": {"Ge4–Ge10": 4.02, "Ge7–Ge15": 3.61}}]}}], "to_add_to_HSE06's_formation_energies_eV": {"with O from amorphous SiO₂ that is in equilibrium with the element Si": -4.29}, "charges_tried_and_not_held": {"r²SCAN": {"+2": "a hole lay in the stack's own filled states, wholly or in part"}}, "agreement_of_the_functionals": {"formation_energies_of_one_sign": "3 of 3"}, "run_times": ["r²SCAN relaxation in our DFT code, 16 runs (200 to 201 atoms): 65 to 419 s each on 16 vCPUs (AMD EPYC, Intel Xeon, Intel Xeon 6975P-C).", "search of the defect's forms with the learned potential PET-MAD, 2 runs (200 atoms): 174 to 220 s each on 16 vCPUs (AMD EPYC).", "r²SCAN single point with a search for lower states in our DFT code, 4 runs (200 to 201 atoms): 143 to 355 s each on 16 vCPUs (AMD EPYC, AMD EPYC 9755, Intel Xeon 6975P-C).", "r²SCAN rough single points on the proposed forms in our DFT code, 2 runs (200 atoms): 181 to 223 s each on 16 vCPUs (AMD EPYC).", "relaxations with a learned potential, and not DFT, 6 runs (200 atoms): 4 to 13 s each on one shared H100.", "HSE06 relaxation in our DFT code, 3 runs (200 to 201 atoms): 404 to 698 s each on 16 vCPUs (AMD EPYC, AMD EPYC 9755).", "HSE06 single point with a search for lower states in our DFT code (201 atoms): 45 s on one H200.", "HSE06 relaxation in our DFT code (200 atoms): 780 s on 32 vCPUs (AMD EPYC 9755).", "HSE06 single point with a search for lower states in our DFT code, 6 runs (200 atoms): 708 to 2,266 s each on 32 vCPUs (AMD EPYC, Intel Xeon).", "HISS single point with a search for lower states in our DFT code, 3 runs (200 atoms): 1,076 to 1,957 s each on 32 vCPUs (AMD EPYC, Intel Xeon).", "HISS single point with a search for lower states in our DFT code (201 atoms): 64 s on one H200.", "TASK single point with a search for lower states in our DFT code, 4 runs (200 to 201 atoms): 155 to 579 s each on 16 vCPUs (AMD EPYC, Intel Xeon).", "HSE06 relaxation in our DFT code (402 atoms): 1,641 s on 60 vCPUs (AMD EPYC).", "HSE06 relaxation in our DFT code, 3 runs (401 atoms): 40 to 108 s each on one H100."]}